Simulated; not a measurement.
{"property": "core-level binding energies and their shifts (XPS)", "surface": "hydroxylated monoclinic ZrO₂(-111), with 4.5 bridging OH per nm²", "species": "HfCp(NMe2)3 ((cyclopentadienyl)tris(dimethylamido)hafnium), after a reaction on the surface. It has become C11H24HfN3 (with H from the slab, bonded to the surface's O). Within the slab 1 Zr–O and 1 O–H bonds opened.", "series": ["Core levels of the products of the adsorption of compounds of Hf on hydroxylated monoclinic ZrO₂(-111), with 4.5 bridging OH per nm², changing the ligands", "Core levels of the products of the adsorption of HfCp(NMe2)3 on hydroxylated crystalline oxides, changing the oxide", "Core levels of the products of the adsorption of HfCp(NMe2)3 on monoclinic ZrO₂(-111), changing how the surface is ended"], "slab": "The slab was cut from the bulk crystal, with 3 trilayers, of which the lowest is held. Water was split on it, at places that were sought with the learned potential PET-MAD and ranked in r²SCAN+rVV10. Its back has the same ending, which is held too. Here its cell has 35 H, 78 O, 36 Zr, Hf, 11 C and 3 N in all, on 1.33 nm², which makes 0.75 of the added species per nm². Every OH bridges two Zr, whereas half of those on the like face of HfO₂ are terminal, so the two differ in their sites as well as their cation.", "definition": "A binding energy is the energy that takes one electron out of that atom's core shell, with the other electrons relaxed and the nuclei held, as in the main line of an X-ray photoelectron spectrum (XPS). It counts from the clean face's vacuum level, with the substrate's own lines held where they are on the clean face, as spectra are aligned in practice. A measured spectrum counts from the sample's Fermi level, and so lies several eV lower, so it's the distances between the lines here, the substrate's included, that compare with one. A shift is this line less the other, so that a positive one is a higher binding energy. Its initial-state part is the change in the depth of the shell's Kohn–Sham level without a hole, and its final-state part is the rest, which is negative where the hole is better screened. Satellites, multiplets and vibrations are left out.", "method": "Plane-wave PAW DFT in VASP 6.6.1, in r²SCAN, HSE06 and PBEsol, all on that one structure, with a cutoff of 450 eV, real-space projectors, Gaussian smearing of 0.05 eV, the Γ point, and the Coulomb kernel cut off across the vacuum. The PAW files are H, O, Zr_sv, Hf_sv_GW, C and N_GW. Each energy is the difference of two self-consistent total energies, with and without the hole (ΔSCF). The hole is spherical and has no spin, and the rest of the core is frozen. The runs have no spin. The electron leaves the slab. Our own classical correction turns the thin slab, with a hole in every cell, into a thick solid with one hole. It treats the hole as a charge in a layered dielectric (after Komsa and Pasquarello, Phys. Rev. Lett. 110, 095505, 2013), whose permittivity is the slab's own answer to a field in r²SCAN. With a hole the bands' fillings are held, with few or no empty bands, so VASP's warnings of too few bands and of their order are expected. The energy is minimised until a step gains under 3 meV, or for at most 16 steps (twice, if those still gain over 30), in PBEsol from the ground state's orbitals, and then in each other functional from the last one's. That aims at the state which grows out of the ground state, though where the hole pulls an empty level down, electrons can drift into it. Charges are Bader's, from critic2, and count the hole's own. They're only a rough guide to a shift, since a hole makes its atom's basin swell, and the border between two atoms of one element moves easily. So a species' gain of Bader electrons overstates what the hole draws from the slab, most of all where its atom is bonded to the surface. A bond here is a distance within about 0.4 Å of the sum of two covalent radii.", "scale": "The calculation gives only differences, so each functional is made to match one measured line of each element, which no shift depends on: Hf 4f7/2 at 14.2 eV from the Fermi level in hafnium (as given by the X-Ray Data Booklet), with HSE06 made to match r²SCAN on HfCl4 gas instead; N 1s at 405.52 eV in NH3 gas (as given by Jana and Herbert, 2023); C 1s at 290.84 eV in CH4 gas (as given by Wang and Chong, 2025); O 1s at 539.9 eV in H2O gas (as given by Ozaki et al., 2016); Zr 3d5/2 at 178.8 eV from the Fermi level in zirconium (as given by the X-Ray Data Booklet), with HSE06 made to match r²SCAN on ZrCl4 gas instead. ", "known_errors": "Our lab check was on OH, water and small molecules on oxides, half of them on TiO₂. r²SCAN missed 14 measured shifts between two lines of one element in one sample by 0.30 eV on average, or 11% of their mean size (HSE06 by 0.31 eV and PBEsol by 0.29 eV), and by 1.1 at most, and had the right sign in 14 of the 14 of 0.2 eV or more. It missed 4 distances between lines of unlike elements by 0.34 eV on average, or 0.16% (HSE06 by 0.26 eV and PBEsol by 0.53 eV), and by 0.5 at most. That met our own marks. It had no case like this one, with such a species on this sort of substrate, so these values' errors may be larger. A transition metal's own line in a compound is less sure: r²SCAN missed 6 measured shifts of Ti, Cr, Fe and Co between gases by 0.45 eV on average, or 18% (HSE06 by 0.30 eV). The scale of Hf and Zr is set in a metallic crystal, and carries over to other materials less well. On such scales r²SCAN's binding energies of gases were off from measurements by -0.1 to +0.1 eV for Sn, -1.2 to -0.3 eV for Ti, -1.1 to -0.3 eV for Cr, +0.3 to +0.4 eV for Fe and +0.2 to +0.9 eV for Co (at most 0.3%), and no other element was tested. A distance between such a line and another element's has that error too, and shifts between like compounds should be surer. On the molecules by which we chose the PAW files, r²SCAN's shifts differed on average from those of all-electron PySCF, whose whole core relaxes, by 0.04 eV for Hf (2%; 3 molecules; 0.25 eV in the final-state part alone), 0.04 eV for N (1%; 8 molecules; 0.02 eV in the final-state part alone), 0.05 eV for C (1%; 10 molecules; 0.03 eV in the final-state part alone), 0.03 eV for O (2%; 8 molecules; 0.05 eV in the final-state part alone) and 0.05 eV for Zr (2%; 4 molecules; 0.05 eV in the final-state part alone). In tests on a few insulators and semiconductors, a line moved by 0.03 eV on average and 0.16 at most with the holes twice as far apart, at the same coverage (21 holes, in PBEsol); by 0.03 eV on average and 0.10 at most with a thicker slab (9 holes, in PBEsol); by 0.01 eV on average and 0.08 at most with a finer k-mesh (15 holes, in PBEsol); by 0.03 eV on average and 0.13 at most with a cutoff of 600 eV and exact projectors (9 holes, in r²SCAN). Between our thin slabs of one compound, the distance of the substrate's own lines from each other varies by up to about 0.4 eV (0.7 in SrTiO₃). No shift of a surface species from a free molecule was checked against measurements, and such a one also has the error of the face's vacuum level. The lines are for this coverage, and include the field of the species in the other cells. In three PBEsol tests outside metals, a quarter of the coverage moved a line by 0.14 to 0.37 eV, or 14 to 27% of the species' change to the vacuum level. A line also depends on its structure: bonds 0.02 Å shorter moved one molecule's Hf 4f by 0.22 eV.", "substrate": {"about": "Its own lines are of a hole on one atom near the clean slab's middle, which is only 5 Å under its outermost atoms, moved by their initial-state shifts to the mean of that element's atoms there.", "binding_energy_eV": {"Zr 3d5/2": {"r²SCAN": 186.1, "HSE06": 186.12, "PBEsol": 185.78}, "O 1s": {"r²SCAN": 534.66, "HSE06": 534.63, "PBEsol": 534.83}}, "standard_deviation_of_those_atoms'_levels_in_r²SCAN_eV": {"Zr": 0.05, "O": 0.22}, "electronic_permittivity_in_the_slab's_middle_in_r²SCAN": 4.9, "change_of_the_vacuum_level_from_the_clean_face's_in_r²SCAN_eV": -0.43}, "lines": [{"line": "Hf 4f7/2", "atom": "Hf1", "which_is": "Hf in C11H24HfN3, bonded to 3 N and 5 C, and to O of the surface", "atoms_like_it_with_itself": 1, "bond_lengths_ang": {"N": [2.04, 2.1, 2.42], "C": [2.48, 2.49, 2.51, 2.53, 2.55], "surface O": [2.1]}, "height_over_the_clean_face's_outermost_heavy_atom_ang": 2.8, "binding_energy_eV": {"r²SCAN": 20.53, "HSE06": 20.48, "PBEsol": 20.19}, "shifts": [{"from": "free HfCp(NMe2)3's Hf bonded to 3 N and 5 C", "eV": {"r²SCAN": 0.08, "HSE06": 0.09, "PBEsol": 0.02}, "initial-state_part_in_r²SCAN_eV": 0.9, "final-state_part_in_r²SCAN_eV": -0.82}], "in_r²SCAN": {"bader_charge_without_and_with_the_hole_e": [2.37, 2.34], "species'_gain_of_bader_electrons_with_the_hole": 0.17, "correction_for_the_hole's_images_already_included_eV": 2.98}}, {"line": "N 1s", "atom": "N2", "which_is": "N in C11H24HfN3, bonded to 2 C and Hf", "atoms_like_it_with_itself": 1, "bond_lengths_ang": {"C": [1.43, 1.44], "Hf": [2.1]}, "height_over_the_clean_face's_outermost_heavy_atom_ang": 2.1, "binding_energy_eV": {"r²SCAN": 402.02, "HSE06": 402.04, "PBEsol": 402.18}, "shifts": [{"from": "free HfCp(NMe2)3's N bonded to 2 C and Hf (the mean of 3 such atoms, at 402.88 eV in r²SCAN, which lie from 402.71 to 402.98)", "eV": {"r²SCAN": -0.85, "HSE06": -0.83, "PBEsol": -0.9}, "initial-state_part_in_r²SCAN_eV": 0.07, "final-state_part_in_r²SCAN_eV": -0.92}], "in_r²SCAN": {"bader_charge_without_and_with_the_hole_e": [-1.28, -1.2], "species'_gain_of_bader_electrons_with_the_hole": 0.11, "correction_for_the_hole's_images_already_included_eV": 2.89}}, {"line": "N 1s", "atom": "N3", "which_is": "N in C11H24HfN3, bonded to 2 C and Hf", "atoms_like_it_with_itself": 1, "bond_lengths_ang": {"C": [1.44, 1.45], "Hf": [2.04]}, "height_over_the_clean_face's_outermost_heavy_atom_ang": 3.1, "binding_energy_eV": {"r²SCAN": 402.43, "HSE06": 402.46, "PBEsol": 402.62}, "shifts": [{"from": "free HfCp(NMe2)3's N bonded to 2 C and Hf (the mean of 3 such atoms, at 402.88 eV in r²SCAN, which lie from 402.71 to 402.98)", "eV": {"r²SCAN": -0.44, "HSE06": -0.41, "PBEsol": -0.45}, "initial-state_part_in_r²SCAN_eV": 0.46, "final-state_part_in_r²SCAN_eV": -0.9}], "in_r²SCAN": {"bader_charge_without_and_with_the_hole_e": [-1.27, -1.2], "species'_gain_of_bader_electrons_with_the_hole": 0.12, "correction_for_the_hole's_images_already_included_eV": 2.98}}, {"line": "C 1s", "atom": "C4", "which_is": "C in C11H24HfN3, bonded to 3 H and N", "atoms_like_it_with_itself": 6, "bond_lengths_ang": {"H": [1.1, 1.1, 1.1], "N": [1.45]}, "height_over_the_clean_face's_outermost_heavy_atom_ang": 1.8, "binding_energy_eV": {"r²SCAN": 290.05, "HSE06": 290.06, "PBEsol": 290.0}, "shifts": [{"from": "free HfCp(NMe2)3's C bonded to 3 H and N", "eV": {"r²SCAN": -0.7, "HSE06": -0.7, "PBEsol": -0.73}, "initial-state_part_in_r²SCAN_eV": 0.5, "final-state_part_in_r²SCAN_eV": -1.2}], "in_r²SCAN": {"bader_charge_without_and_with_the_hole_e": [0.31, -0.79], "species'_gain_of_bader_electrons_with_the_hole": 0.1, "range_of_the_like_atoms'_initial-state_shifts_from_this_one_eV": [-0.24, 0.1], "correction_for_the_hole's_images_already_included_eV": 2.85}}, {"line": "N 1s", "atom": "N5", "which_is": "N in C11H24HfN3, bonded to H, 2 C and Hf", "atoms_like_it_with_itself": 1, "bond_lengths_ang": {"H": [1.05], "C": [1.47, 1.47], "Hf": [2.42]}, "hydrogen_bonds": ["donated to O, 1.65 Å from the H"], "height_over_the_clean_face's_outermost_heavy_atom_ang": 2.2, "binding_energy_eV": {"r²SCAN": 403.92, "HSE06": 403.98, "PBEsol": 403.99}, "shifts": [{"from": "free HfCp(NMe2)3's N bonded to 2 C and Hf (the mean of 3 such atoms, at 402.88 eV in r²SCAN, which lie from 402.71 to 402.98)", "eV": {"r²SCAN": 1.04, "HSE06": 1.11, "PBEsol": 0.91}, "initial-state_part_in_r²SCAN_eV": 1.52, "final-state_part_in_r²SCAN_eV": -0.48}], "in_r²SCAN": {"bader_charge_without_and_with_the_hole_e": [-1.24, -1.22], "species'_gain_of_bader_electrons_with_the_hole": 0.12, "correction_for_the_hole's_images_already_included_eV": 2.86}}, {"line": "C 1s", "atom": "C6", "which_is": "C in C11H24HfN3, bonded to H, 2 C and Hf", "atoms_like_it_with_itself": 5, "bond_lengths_ang": {"H": [1.08], "C": [1.41, 1.42], "Hf": [2.53]}, "height_over_the_clean_face's_outermost_heavy_atom_ang": 5.2, "binding_energy_eV": {"r²SCAN": 289.76, "HSE06": 289.87, "PBEsol": 289.77}, "shifts": [{"from": "free HfCp(NMe2)3's C bonded to H, 2 C and Hf", "eV": {"r²SCAN": -0.17, "HSE06": -0.16, "PBEsol": -0.21}, "initial-state_part_in_r²SCAN_eV": 0.58, "final-state_part_in_r²SCAN_eV": -0.75}], "in_r²SCAN": {"bader_charge_without_and_with_the_hole_e": [-0.12, -1.28], "species'_gain_of_bader_electrons_with_the_hole": 0.11, "range_of_the_like_atoms'_initial-state_shifts_from_this_one_eV": [-0.04, 0.03], "correction_for_the_hole's_images_already_included_eV": 3.14}}, {"line": "O 1s", "atom": "O7", "which_is": "surface O bonded to H and Zr, and to Hf of the species", "atoms_like_it_with_itself": 1, "bond_lengths_ang": {"H": [0.97], "Zr": [2.26], "species Hf": [2.1]}, "height_over_the_clean_face's_outermost_heavy_atom_ang": 1.0, "binding_energy_eV": {"r²SCAN": 536.14, "HSE06": 536.12, "PBEsol": 536.15}, "shifts": [{"from": "the substrate's own line", "eV": {"r²SCAN": 1.48, "HSE06": 1.48, "PBEsol": 1.32}, "initial-state_part_in_r²SCAN_eV": 0.51, "final-state_part_in_r²SCAN_eV": 0.97}], "in_r²SCAN": {"bader_charge_without_and_with_the_hole_e": [-1.34, -0.88], "correction_for_the_hole's_images_already_included_eV": 2.76}}, {"line": "Zr 3d5/2", "atom": "Zr8", "which_is": "surface Zr bonded to 6 O", "atoms_like_it_with_itself": 1, "bond_lengths_ang": {"O": [2.09, 2.11, 2.12, 2.13, 2.14, 2.14]}, "height_over_the_clean_face's_outermost_heavy_atom_ang": -1.8, "doubt": "Its energy was slow to settle, probably as electrons drifted into a level that the hole pulls down. So every functional's value may include some or all of that transfer, and a measured line may be split, or lie higher. ", "binding_energy_eV": {"r²SCAN": 186.12, "HSE06": 186.19, "PBEsol": 185.81}, "shifts": [{"from": "the substrate's own line", "eV": {"r²SCAN": 0.01, "HSE06": 0.06, "PBEsol": 0.02}, "initial-state_part_in_r²SCAN_eV": 0.04, "final-state_part_in_r²SCAN_eV": -0.03}], "in_r²SCAN": {"bader_charge_without_and_with_the_hole_e": [2.61, 2.63], "correction_for_the_hole's_images_already_included_eV": 2.49}}, {"line": "O 1s", "atom": "O9", "which_is": "surface O bonded to 2 Zr", "atoms_like_it_with_itself": 1, "bond_lengths_ang": {"Zr": [1.99, 2.04]}, "hydrogen_bonds": ["accepted from N, 1.65 Å from the H"], "height_over_the_clean_face's_outermost_heavy_atom_ang": -0.4, "binding_energy_eV": {"r²SCAN": 533.66, "HSE06": 533.58, "PBEsol": 533.88}, "shifts": [{"from": "the substrate's own line", "eV": {"r²SCAN": -1.0, "HSE06": -1.05, "PBEsol": -0.95}, "initial-state_part_in_r²SCAN_eV": -0.91, "final-state_part_in_r²SCAN_eV": -0.09}], "in_r²SCAN": {"bader_charge_without_and_with_the_hole_e": [-1.25, -0.78], "correction_for_the_hole's_images_already_included_eV": 2.55}}], "agreement_of_the_functionals": {"shifts_whose_sign_they_agree_on": 7, "shifts_whose_sign_they_disagree_on": 0, "other_shifts_within_0.1_eV_of_zero_in_one_or_more": 2, "their_mean_span": "0.09 eV, or 13% of the shifts' mean size"}, "clean_face's_top_atoms'_binding_energies_in_r²SCAN_eV": ["O bonded to H and 2 Zr, 0.0 Å deep: 535.68", "O bonded to H and 2 Zr, 0.3 Å deep: 536.22", "Zr bonded to 7 O, 1.2 Å deep: 186.55", "O bonded to 3 Zr, 1.2 Å deep: 534.07", "Zr bonded to 6 O, 1.7 Å deep: 185.88", "O bonded to 4 Zr, 2.6 Å deep: 534.58", "Zr bonded to 7 O, 2.0 Å deep: 186.24", "O bonded to 3 Zr, 1.8 Å deep: 534.34", "O bonded to 3 Zr, 2.8 Å deep: 534.17"], "structure": {"about": "In Å, with z along the outward normal. The atoms with lines are numbered, and the rest of the species and the slab's nearest atoms follow.", "cell_ang": [[11.97, 0.0, 0.0], [-4.981, 11.115, 0.0], [0.0, 0.0, 26.0]], "atoms": ["Hf1 0.00 0.00 0.00", "N2 -1.78 -0.87 -0.69", "N3 0.72 -1.88 0.33", "C4 0.87 -2.57 -0.94", "N5 2.30 0.50 -0.60", "C6 0.58 0.53 2.41", "O7 -0.14 1.15 -1.75", "Zr8 -2.79 -0.56 -4.61", "O9 1.89 -0.09 -3.19", "H 2.20 0.16 -1.59", "C -0.75 2.02 1.29", "C -1.56 0.93 1.70", "C -0.73 0.01 2.38", "C 0.57 1.78 1.74", "H -1.09 2.88 0.74", "H -2.61 0.81 1.49", "H -1.05 -0.94 2.79", "H 1.45 0.06 2.85", "H 1.41 2.43 1.59", "C -2.36 -2.04 -0.07", "C -2.79 -0.23 -1.47", "H -3.22 -1.80 0.58", "H -2.73 -2.76 -0.82", "H -1.62 -2.57 0.54", "H -2.40 0.63 -2.02", "H -3.26 -0.94 -2.19", "H -3.66 0.13 -0.88", "C 1.03 -2.75 1.43", "H 0.82 -1.87 -1.78", "H 1.84 -3.09 -1.01", "H 0.09 -3.33 -1.09", "H 2.07 -3.12 1.38", "H 0.91 -2.24 2.39", "H 0.39 -3.65 1.44", "C 3.37 -0.28 0.03", "C 2.74 1.89 -0.77", "H 3.49 0.03 1.07", "H 3.12 -1.34 0.02", "H 4.32 -0.13 -0.49", "H 1.94 2.48 -1.22", "H 3.62 1.95 -1.42", "H 3.02 2.31 0.20", "H -0.60 2.00 -1.79", "Zr 2.95 -0.79 -4.72", "Zr 0.31 0.94 -3.96", "O -4.72 -1.17 -4.10", "O -2.41 -2.56 -5.16", "H -3.96 -3.13 -2.50", "O -0.88 -1.00 -3.82", "O -3.21 -0.60 -6.70", "O -1.58 1.06 -5.32", "O -3.88 1.25 -4.22", "H 3.33 -2.36 -2.41", "O 1.24 0.24 -5.65", "O 3.76 -3.14 -2.78", "O -0.89 2.86 -3.64", "O 1.67 -2.45 -4.57", "O 1.66 2.62 -3.98", "O -2.50 -6.84 -2.76", "H -4.16 2.91 -2.56", "O -4.48 -3.74 -3.04", "O 4.80 -0.83 -3.66", "O 3.92 1.16 -5.12", "Zr -0.31 -3.00 -4.40", "H -2.95 -6.07 -2.38", "O -1.57 -4.50 -3.67"]}, "run_times": ["the ground state of a slab in VASP, in PBEsol and then r²SCAN and then HSE06, with its answer to a field (164 atoms): 4,332 s on 16 vCPUs (AMD EPYC).", "a core hole of a slab in VASP, in PBEsol and then r²SCAN and then HSE06, 9 runs (164 atoms): 2,413 to 4,256 s each on 16 vCPUs (AMD EPYC)."]}